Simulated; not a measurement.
{"formula": "BaPdZn11", "space_group": "C2/m", "property": "Bader charges", "method": {"name": "r²SCAN, with Bader's analysis of the density", "program": "our DFT code", "known_error": "In our tests on over 100 crystals, our DFT code's and VASP's mean charges of an element differed by 0.01 e in the median, and by about 0.3 e at most, in perchlorates, where our DFT code's match a calculation with all the electrons."}, "notes": ["Sites are numbered by element in the order of the structure's list, and are given only where an element's atoms differ by 0.05 e or more.", "A Bader charge is not an oxidation state: in a salt it's usually smaller, and in an alloy it also counts how the atoms share the space.", "Our own script averages the atoms' charges, and gives any maximum of the density on a bond between two like atoms of a non-metal or metalloid to those atoms.", "Electrons between the atoms, as in an electride, count as an atom's unless the density has a maximum there."], "values": {"mean_charges_e": {"Ba": 1.13, "Pd": -0.75, "Zn": -0.03}, "charges_of_unlike_sites_e": {"Zn1": 0.07, "Zn2": -0.13, "Zn3": -0.07, "Zn4": 0.02}, "mean_basin_volumes_Å3": {"Ba": 24.6, "Pd": 19.2, "Zn": 15.8}}, "structure": {"cell": {"a": 5.056, "b": 13.145, "c": 7.004, "beta": 110.99}, "sites": [["Ba", "2a", 0, 0, 0], ["Pd", "2d", 0, 0.5, 0.5], ["Zn", "2c", 0, 0, 0.5], ["Zn", "4e", 0.25, 0.25, 0], ["Zn", "8j", 0.1218, 0.3763, 0.2462], ["Zn", "8j", 0.1851, 0.1775, 0.3602]], "relaxed_in": "r²SCAN", "starting_structure": "a calculated one from the Alexandria database"}, "ground_state": {"method": "r²SCAN", "program": "our DFT code", "energy_above_hull_meV_per_atom": 98, "magnetic_order": "none"}, "run_times": {"this_property": ["Our DFT code, r²SCAN single point with Bader charges (13 atoms, 450 k-points): 20 s on 16 vCPUs (AMD EPYC)."]}}